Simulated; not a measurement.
{"formula": "Ni2ZrSn", "space_group": "Fm-3m", "property": "relaxed structure and ground state", "method": {"name": "r²SCAN+rVV10", "program": "dft", "spin_orbit_shift_from": {"band gap": "r²SCAN+rVV10+SOC", "formation energy": "r²SCAN+rVV10+SOC"}, "in_general": "The crystal is relaxed with density functional theory in a plane-wave PAW code, using r²SCAN+rVV10, with spin. That is r²SCAN, a meta-GGA functional, with the nonlocal rVV10 term for dispersion forces. DFT starts from a learned potential's guess (PET-MAD or PET-OMat) where that lies near the starting structure, and from the starting structure too where the guess goes far. A few collinear magnetic orders are tried wherever a moment survives, and the relaxation keeps the starting symmetry unless such an order lowers it. All this is at 0 K, for perfectly ordered crystals, without zero-point energy, spin–orbit coupling or a Hubbard U."}, "structure": {"cell": {"a": 6.243}, "sites": [["Ni", "8c", 0.25, 0.25, 0.25], ["Zr", "4a", 0, 0, 0], ["Sn", "4b", 0.5, 0.5, 0.5]], "relaxed_in": "r²SCAN+rVV10", "starting_structure": "a measured one from the Crystallography Open Database", "before_relaxation": {"space_group": "Fm-3m", "cell": {"a": 6.276}, "sites": [["Ni", "8c", 0.25, 0.25, 0.25], ["Zr", "4a", 0, 0, 0], ["Sn", "4b", 0.5, 0.5, 0.5]]}}, "values": {"volume_Å3_per_atom": 15.21, "density_g_per_cm3": 8.94, "formation_energy_eV_per_atom": -0.522, "cohesive_energy_eV_per_atom": 5.34, "band_gap_eV": 0.0, "formation_energy_with_spin_orbit_eV_per_atom": -0.521, "band_gap_with_spin_orbit_eV": 0.0, "magnetic_order": "none"}, "measured": ["Measured at an unlisted temperature: a = 6.276 Å (Journal of Magnetism and Magnetic Materials 30, 374, 1983; COD 1539558). The relaxed volume is 1.6% smaller."], "notes_on_the_results": {"notes": ["Relaxed Ni₂ZrSn: space group Fm-3m, 4 atoms in the primitive cell, 15.21 Å³ per atom, 8.94 g/cm³", "Neighbours: Ni has 4 Sn at 2.70 Å, 4 Zr at 2.70 Å and 6 Ni at 3.12 Å. Zr has 8 Ni at 2.70 Å and 6 Sn at 3.12 Å. Sn has 8 Ni at 2.70 Å and 6 Zr at 3.12 Å.", "Formation energy: −0.522 eV per atom, from ferromagnetic fcc Ni (space group Fm-3m), ω-Zr (space group P6/mmm, lower in r²SCAN+rVV10 than its usual form) and grey Sn (space group Fd-3m).", "Magnetism: no moments. No lower state came from starting with parallel spins.", "Band gap (r²SCAN+rVV10): none, so it is a metal. The density of states at the Fermi level, averaged over about 0.1 eV, is 0.50 per eV per atom.", "In r²SCAN+rVV10 it is a metal with spin–orbit coupling and without it. The coupling hardly changes the density of states at the Fermi level.", "In r²SCAN+rVV10 the coupling raises the formation energy by 0.001 eV per atom, to −0.521."]}, "run_times": {"this_calculation": ["r²SCAN+rVV10 single point, 4 runs (4 atoms): from 2 s (8×8×8 k-mesh, light settings) to 4 s (8×8×8 k-mesh, spin-polarised, light settings) on 4 vCPUs (AMD EPYC), summing to 12 s.", "r²SCAN+rVV10 relaxation (4 atoms, 9×9×9 k-mesh, 5 steps): 4 s on 4 vCPUs (AMD EPYC).", "r²SCAN+rVV10 relaxation (4 atoms, 15×15×15 k-mesh, 4 steps): 8 s on 16 vCPUs (AMD EPYC).", "r²SCAN+rVV10 single point with band energies (4 atoms, 9×9×9 k-mesh, bands at 132 k-points): 4 s on 4 vCPUs (AMD EPYC).", "r²SCAN+rVV10 single point with density of states (4 atoms, 13×13×13 k-mesh): 4 s on 4 vCPUs (AMD EPYC).", "r²SCAN+rVV10+SOC single point with density of states (4 atoms, 13×13×13 k-mesh): 8 s on 16 vCPUs (AMD EPYC).", "Together these used 5.9 vCPU-minutes."]}}